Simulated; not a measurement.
{"formula": "V4GeC2Sb", "space_group": "P-6m2", "property": "magnetic ground state among collinear orders", "method": {"name": "r²SCAN", "program": "dft", "known_error": "On metals of V to Ni other than oxides and halides in our tests, it told rightly whether a magnet has a net moment or is an antiferromagnet in 82 of 96, made strong magnets' net moments 14% too large on average, and gave moments to 13 of 22 that have no magnetic order. Its competing phases and elements may have used any of our builds. Put on one zero, their energies agreed within 0.13 meV per atom in nine of ten, but about one magnetic run in fifty ended in another state."}, "notes": ["The moments are spins alone, and a site's is that within a sphere whose radius is about 0.4 of its atom's shortest bond.", "A label such as V1 counts that element's sites, in the structure's order.", "The values with spin–orbit coupling rest on a further run, with no atom moved and the spins started along c. All the others leave it out.", "The polarisation is averaged over about 0.1 eV.", "Moments that are too large can reverse the polarisation's sign, as they do in iron.", "In our tests r²SCAN made most magnetic metals' net moments too large, a few by over half. A weak moment can be several times too large, and even a large one may not be real."], "caution": "Some of these results are doubtful; see the notes after them.", "values": {"magnetic_order": "ferromagnetic", "kind_of_order_is_decided_in_this_method": false, "net_moment_μB_per_formula_unit": 1.01, "magnetisation_T": 0.12, "site_moments_μB": {"V1": 0.57, "V2": -0.19}, "spin_polarisation_at_fermi_level_percent": 14, "with_spin_orbit": {"sizes_of_spin_moments_μB": {"V": {"from": 0.19, "to": 0.58}}, "net_spin_moment_μB_per_formula_unit": 1.05}, "without_it_on_the_same_k_points": {"sizes_of_spin_moments_μB": {"V": {"from": 0.19, "to": 0.58}}, "net_spin_moment_μB_per_formula_unit": 1.05}, "list_of_orders": [{"order": "parallel spins", "energy_meV_per_magnetic_atom": 0}, {"order": "spins opposed in all of the V1–V2 pairs at 2.70 Å, none of the V1–V1 pairs at 3.09 Å, all of the V2–V2 pairs at 3.82 Å and none of the other V1–V1 pairs at 5.35 Å", "energy_meV_per_magnetic_atom": 0.2}, {"order": "spins opposed in 2/3 of the V1–V1 pairs at 3.09 Å and 2/3 of the other V1–V1 pairs at 5.35 Å (0.5 μB on only half of the V)", "energy_meV_per_magnetic_atom": 9.9}]}, "structure": {"cell": {"a": 3.091, "c": 12.264}, "sites": [["V", "2g", 0, 0, 0.321], ["V", "2h", "1/3", "2/3", 0.1556], ["Ge", "1a", 0, 0, 0], ["C", "2i", "2/3", "1/3", 0.2401], ["Sb", "1d", "1/3", "2/3", 0.5]], "relaxed_in": "r²SCAN", "starting_structure": "a calculated one from the Open Quantum Materials Database"}, "ground_state": {"method": "r²SCAN", "program": "dft", "energy_above_hull_meV_per_atom": 86}, "notes_on_the_results": {"notes": ["By their coarse meshes of k-points, the list's energies can be several meV off.", "The magnetic order is undecided, since the lowest states are too close to rank with confidence. One of them has opposed spins and no net moment, and the values are for another.", "This is the lowest state found from 20 collinear starts. The list's distances and energies, per magnetic atom, are from rougher runs with fewer k-points, on the structure relaxed from parallel spins. With the full k-points, and relaxed only where that promised a gain, the best other state lies 1.9 meV per magnetic atom higher. The list leaves out further states, from +11.5 up. The atoms that count as magnetic here are half of the V."]}}